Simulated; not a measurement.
{"formula": "Cs2KMoBr6", "space_group": "Fm-3m", "property": "electric field gradients and quadrupole couplings", "method": {"name": "r²SCAN+U+rVV10 (U = 2.7 eV on Mo)", "program": "dft", "known_error": "In our tests on 74 crystals, none a known magnet or with a U, 83 quadrupole couplings lay typically 10% from the measured ones, but small ones can be far off, and in four salts with nearly degenerate d orbitals Fe's Mössbauer splittings were mostly 1.6 to 3 times too large."}, "notes": ["The gradients are for atoms at rest. Vzz is the tensor's principal value of largest size. A coupling is the size of eQVzz/h, for the isotope's tabulated quadrupole moment Q (Stone, IAEA, INDC(NDS)-0833, 2021).", "The gradients are those of the magnetic state, whose order, uneven filling of the orbitals or slight distortion can give a site a gradient or an asymmetry that the structure's symmetry forbids. Where it makes a site's atoms differ, the largest is given. An NQR line leaves out the hyperfine field of that order, which would split it.", "The remaining notes are on the crystal's structure and ground state.", "r²SCAN+U+rVV10 can choose the wrong magnetic order, or give one to a crystal that really has none."], "caution": "The crystal's structure or ground state is in some doubt; see the notes after the results.", "values": {"sites": {"Cs": {"Vzz_1e21_V_per_m2": 0.0}, "K": {"Vzz_1e21_V_per_m2": 0.0}, "Mo": {"Vzz_1e21_V_per_m2": 0.0}, "Br": {"Vzz_1e21_V_per_m2": 21.9, "asymmetry": 0.0, "Vzz_axis": "along ⟨100⟩ (towards a neighbouring Mo)", "isotope": "79Br", "quadrupole_coupling_size_MHz": 163, "highest_NQR_line_MHz": 81.7}}}, "structure": {"cell": {"a": 11.309}, "sites": [["Cs", "8c", 0.25, 0.25, 0.25], ["K", "4a", 0, 0, 0], ["Mo", "4b", 0.5, 0.5, 0.5], ["Br", "24e", 0.2693, 0, 0]], "relaxed_in": "r²SCAN+U+rVV10 (U = 2.7 eV on Mo)", "starting_structure": "a calculated one from the Materials Project"}, "ground_state": {"method": "r²SCAN+U+rVV10", "program": "dft", "energy_above_hull_meV_per_atom": 15, "magnetic_order": "antiferromagnetic"}, "notes_on_the_results": {"notes": ["Among the atoms of Br, Vzz lies along 3 different directions.", "By Löwdin's projections, Br's p orbital along the axis of Vzz holds 1.71 electrons, and the two across it 1.89 each on average. These counts move charge from anions to cations, so they compare only between sites with like neighbours, and to about 0.03 electron. In our tests an imbalance of under 0.2 electron followed the gradient poorly.", "The remaining notes are on the crystal's structure and ground state.", "The spins lie 8.0 Å or more apart and hardly couple, so they would be paramagnetic at all but the lowest temperatures.", "The gap in r²SCAN+U+rVV10 may be too narrow, but a U on Mo or W can also open a gap in a crystal that is really a metal."]}, "run_times": {"this_property": ["r²SCAN+U+rVV10 single point with electric field gradients (20 atoms, 64 k-points, spin-polarised): 40 s on 16 vCPUs (Intel Xeon).", "r²SCAN+U+rVV10 single point (20 atoms, 64 k-points, spin-polarised): 67 s on 16 vCPUs (Intel Xeon).", "Together these used 29 vCPU-minutes."]}}